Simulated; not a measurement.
{"formula": "Na2LiUO4", "space_group": "I4/mmm", "property": "relaxed structure and formation energy", "method": {"name": "r²SCAN+U (U = 1 eV on uranium)", "program": "dft", "known_error": "On oxides and halides of Ce and uranium in our tests, it missed measured formation enthalpies by 0.04 eV per atom on average."}, "notes": ["A learned potential took the relaxation's first steps, and DFT finished it. No distortion of lower symmetry was looked for, except any that an order of spins or orbitals brings, so the crystal may be unstable against one.", "The values with spin–orbit coupling rest on a further run, with no atom moved and the spins started along c. All the others leave it out.", "The hull is built from a list of measured and predicted phases of these elements, in the same method. Most of those were relaxed by a learned potential and then loosely by DFT, which in a few left the potential's cell as it was.", "The energies of the metals with a U, and of O₂, F₂ and Cl₂, each have a shift that is fitted to measured formation enthalpies.", "A label such as O1 counts that element's sites, in the structure's order.", "The formation energy is relative to bcc Na, bcc Li, uranium's fitted energy and O₂'s fitted energy.", "Our list of phases has no other structure of this formula, so none was compared.", "The moments on uranium are the spins alone, without the orbital moment, which opposes the spin and is usually as large or larger. The real moments on uranium, and their order, may be quite different, or they may vanish.", "Uranium has no stable isotope, so this crystal is radioactive.", "Its gap is called direct or indirect in the zone of the magnetic cell, which is twice as large as the crystal's primitive cell and folds its bands.", "The formation energy isn't corrected for spin–orbit coupling.", "In our tests on UO₂, CeO₂ and CeF₃, the gap in r²SCAN+U was about 1 to 3 eV too narrow (against the measured gaps in Chen and Kaltsoyannis, J. Phys. Chem. C 126, 11426, 2022; Lukens et al., Chemical Science, 2023; and Itoh et al., Journal of Luminescence, 2009).", "With spin–orbit coupling a gap in r²SCAN+U is usually too narrow, so it needn't be nearer the real one than the gap without.", "r²SCAN+U can choose the wrong magnetic order, or give one to a crystal that really has none."], "caution": "Some of these results are doubtful; see the notes after them.", "values": {"formation_energy_eV_per_atom": -2.68, "energy_above_hull_meV_per_atom": 24, "band_gap_eV": 2.34, "gap_is_direct": false, "least_direct_gap_eV": 2.35, "density_g_per_cm3": 5.68, "volume_Å3_per_atom": 12.97, "magnetic_order": "antiferromagnetic", "kind_of_order_is_decided_in_this_method": true, "net_moment_μB_per_formula_unit": 0.0, "band_gap_with_spin_orbit_eV": 1.92, "dimensions_of_bonding": 3, "is_polar": false, "nearest_neighbours_Å": {"U–O": 2.0, "Li–O": 2.26, "Na–O": 2.33}, "neighbours": {"Na": "6 O (4 at 2.33 and 2 at 2.53 Å)", "Li": "4 O at 2.26 Å [LiO₄ square]", "U": "6 O (2 at 2.00 and 4 at 2.26 Å, the nearest two 180° apart) [UO₆ octahedron, uneven bonds]", "O1": "2 Li at 2.26 Å, 2 U at 2.26 Å and 2 Na at 2.53 Å", "O2": "1 U at 2.00 Å and 4 Na at 2.33 Å"}, "shortest_distances_of_other_pairs_Å": {"Na–Na": 3.2, "Li–U": 3.2, "Na–Li": 3.4, "Na–U": 3.4}, "lowest_mixture_of_other_formulas": [{"formula": "Na3UO4", "space_group": "Fmmm", "share_of_atoms": 0.667, "formation_energy_eV_per_atom": -2.647, "structure_is_by_analogy": true}, {"formula": "Li3UO4", "space_group": "I4/mmm", "share_of_atoms": 0.333, "formation_energy_eV_per_atom": -2.817, "structure_is_from": "the Materials Project"}], "energy_above_that_mixture_meV_per_atom": 24}, "structure": {"cell": {"a": 4.528, "c": 10.124}, "sites": [["Na", "4d", 0, 0.5, 0.25], ["Li", "2a", 0, 0, 0], ["U", "2b", 0, 0, 0.5], ["O", "4c", 0, 0.5, 0], ["O", "4e", 0, 0, 0.3026]], "relaxed_in": "r²SCAN+U (U = 1 eV on uranium)", "before_relaxation": {"source": "a calculated one, made by putting other elements into a structure from the Materials Project or the Crystallography Open Database and relaxing it with the learned potential PET-OMat", "space_group": "I4/mmm", "cell": {"a": 4.516, "c": 10.679}, "sites": [["Na", "4d", 0, 0.5, 0.25], ["Li", "2a", 0, 0, 0], ["U", "2b", 0, 0, 0.5], ["O", "4c", 0, 0.5, 0], ["O", "4e", 0, 0, 0.3115]]}}, "notes_on_the_results": {"notes": ["Through its 6 O, Na shares edges with 4 Na and 4 U, and corners with 6 Na (Na–O–Na 154 to 180°) and 4 Li. Through its 4 O, Li shares edges with 4 U, and corners with 8 Na and 4 Li (Li–O–Li 180°). Through its 6 O, U shares edges with 8 Na and 4 Li, and corners with 4 U (U–O–U 180°).", "Occupations of the f shells' natural orbitals, out of 1 for each spin, with U = 1 eV on uranium: U, majority 1.00, 0.36, 0.18 × 2, 0.09 × 2, 0.06 and minority 0.29, 0.15 × 2, 0.08 × 2, 0.06, 0.00. These 5f orbitals are found without spin–orbit coupling, which would mix them, so the real states are combinations of them.", "The electrons with a U may settle in several states, and this is the lowest that a search found in this cell."]}, "run_times": {"relaxation_and_ground_state": ["r²SCAN+U single point, 12 runs: from 6 s (8 atoms, 75 k-points, light settings) to 46 s (8 atoms, 432 k-points, spin-polarised) on 4 vCPUs, summing to 4.4 min.", "r²SCAN+U single point (16 atoms, 216 k-points, spin-polarised): 25 s on 16 vCPUs (AMD EPYC).", "r²SCAN+U search for the lowest filling of the orbitals, 2 runs (spin-polarised, light settings): 17 s (16 atoms, 3×3×3 k-mesh) and 41 s (8 atoms, 32 k-points) on 4 vCPUs (Intel Xeon).", "r²SCAN+U relaxation (8 atoms, 75 k-points, spin-polarised, 6 steps): 55 s on 4 vCPUs (Intel Xeon).", "r²SCAN+U single point with band energies, 2 runs (16 atoms, 216 k-points, spin-polarised): 25 s (bands at 25 k-points) and 36 s (bands at 59 k-points) on 16 vCPUs (Intel Xeon).", "r²SCAN+U single point with band energies (16 atoms, 36 k-points, bands at 10 k-points, spin-polarised): 37 s on 4 vCPUs (Intel Xeon).", "r²SCAN+U+SOC single point with band energies, 2 runs (16 atoms, 36 k-points): 60 s (bands at 10 k-points) and 6.1 min (with a search for the band edges over many further k-points) on 16 vCPUs (Intel Xeon).", "Together these used 2.7 vCPU-hours."]}}